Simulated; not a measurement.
{"formula": "Cs4Pr6OsI13", "space_group": "C2/m", "property": "electric field gradients and quadrupole couplings", "method": {"name": "r²SCAN+rVV10", "program": "our DFT code", "known_error": "In our tests on 74 crystals, none a known magnet or with a U, 83 quadrupole couplings lay typically 10% from the measured ones, but small ones can be far off, and in four salts with nearly degenerate d orbitals Fe's Mössbauer splittings were mostly 1.6 to 3 times too large."}, "notes": ["The gradients are for atoms at rest. Vzz is the tensor's principal value of largest size. A coupling is the size of eQVzz/h, for the isotope's tabulated quadrupole moment Q (Stone, IAEA, INDC(NDS)-0833, 2021). A site's number counts its element's sites in the structure's order. The gradients are calculated with harder PAW data than usual, which can change the gradients at elements other than Os by about a tenth.", "Spin–orbit coupling is left out, which can move the gradients at and beside Os and I. In our tests it moved some heavy elements' by next to nothing, and Bi's in Bi₂Se₃ by over half.", "The gradients are those of the magnetic state, whose order, uneven filling of the orbitals or slight distortion can give a site a gradient or an asymmetry that the structure's symmetry forbids. Where it makes a site's atoms differ, the largest is given. An NQR line leaves out the hyperfine field of that order, which would split it.", "Any hyperfine field from the 4f moments of Pr is left out.", "The remaining notes are on the crystal's structure and ground state.", "Pr is calculated as trivalent, with its 4f electrons held in the core, so their moment and levels are left out. Its PAW file is pslibrary's, regenerated with an added f projector that was set by agreement with VASP.", "The ground state's values with spin–orbit coupling are our DFT code's without it, plus the changes that VASP finds in r²SCAN, since our DFT code can't add it with our PAW files that hold 4f electrons in the core.", "r²SCAN+rVV10 can choose the wrong magnetic order, or give one to a crystal that really has none."], "caution": "The crystal's structure or ground state is in some doubt; see the notes after the results.", "values": {"sites": {"Cs1": {"Vzz_1e21_V_per_m2": -2.86, "asymmetry": 0.66, "isotope": "133Cs", "quadrupole_coupling_size_MHz": 0.237, "highest_NQR_line_MHz": 0.048}, "Cs2": {"Vzz_1e21_V_per_m2": -3.51, "asymmetry": 0.14, "isotope": "133Cs", "quadrupole_coupling_size_MHz": 0.291, "highest_NQR_line_MHz": 0.062}, "Pr1": {"Vzz_1e21_V_per_m2": null}, "Pr2": {"Vzz_1e21_V_per_m2": null}, "I1": {"Vzz_1e21_V_per_m2": 10.7, "asymmetry": 0.01, "isotope": "127I", "quadrupole_coupling_size_MHz": 178, "highest_NQR_line_MHz": 53.3}, "I2": {"Vzz_1e21_V_per_m2": -8.34, "asymmetry": 0.59, "isotope": "127I", "quadrupole_coupling_size_MHz": 139, "highest_NQR_line_MHz": 39.3}, "I3": {"Vzz_1e21_V_per_m2": -12.4, "asymmetry": 0.72, "isotope": "127I", "quadrupole_coupling_size_MHz": 206, "highest_NQR_line_MHz": 56.9}, "I4": {"Vzz_1e21_V_per_m2": -10.4, "asymmetry": 0.79, "isotope": "127I", "quadrupole_coupling_size_MHz": 174, "highest_NQR_line_MHz": 47.5}, "I5": {"Vzz_1e21_V_per_m2": -6.02, "asymmetry": 0.13, "isotope": "127I", "quadrupole_coupling_size_MHz": 100, "highest_NQR_line_MHz": 29.9}}}, "structure": {"cell": {"a": 14.4, "b": 13.775, "c": 12.367, "beta": 119.82}, "sites": [["Cs", "4g", 0, 0.2856, 0], ["Cs", "4i", 0.3222, 0, 0.2091], ["Pr", "4i", 0.0102, 0, 0.7275], ["Pr", "8j", 0.1602, 0.1452, 0.5852], ["Os", "2c", 0, 0, 0.5], ["I", "2a", 0, 0, 0], ["I", "4h", 0, 0.3304, 0.5], ["I", "4i", 0.3733, 0, 0.7243], ["I", "8j", 0.1663, 0.1668, 0.3259], ["I", "8j", 0.191, 0.164, 0.8623]], "relaxed_in": "r²SCAN+rVV10", "starting_structure": "a calculated one from the Materials Project"}, "ground_state": {"method": "r²SCAN+rVV10", "program": "our DFT code", "energy_above_hull_meV_per_atom": 0, "magnetic_order_without_4f_moments": "ferromagnetic", "kind_of_order_is_decided_in_this_method": false}, "notes_on_the_results": {"notes": ["In 10²¹ V/m², Vzz comes out as −4.91 (asymmetry 0.26) at Pr1 and −9.68 (asymmetry 0.21) at Pr2. That isn't given as a value, since the 4f electrons are frozen as a round shell, which leaves out their own gradient.", "By Löwdin's projections, Os's d orbitals hold 6.96 electrons, and dxy + dx²−y² − (dxz + dyz)/2 − dz² is −0.02, with z along the axis of Vzz. These counts move charge from anions to cations, so they compare only between sites with like neighbours, and to about 0.03 electron. A positive imbalance makes Vzz more positive, but uneven p orbitals, which aren't counted, often outweigh it.", "The remaining notes are on the crystal's structure and ground state.", "The magnetic order is undecided, since a rougher run with opposed spins, which are slight within the atomic spheres, ended near or below parallel spins and wasn't followed up.", "The ground state's band edges weren't searched for again with spin–orbit coupling, so its gap with that may be too wide.", "In r²SCAN+rVV10, a gap as narrow as this crystal's is often half the real one, or less."]}, "run_times": {"this_property": ["Our DFT code, r²SCAN+rVV10 single point with electric field gradients (24 atoms, 36 k-points, spin-polarised, 800 eV cutoff): 10 min on 16 vCPUs (Intel Xeon).", "Our DFT code, r²SCAN+rVV10 single point (24 atoms, 36 k-points, spin-polarised): 3.7 min on 16 vCPUs (Intel Xeon).", "Together these used 3.8 vCPU-hours."]}}